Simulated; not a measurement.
{"formula": "CaCuP", "space_group": "P6_3/mmc", "property": "point defect", "of": {"defect": "Co on Cu's site"}, "method": {"name": "HSE06 supercell at one k-point, with the atoms held where r²SCAN left them after a search in PBEsol, and corrected for its size", "program": "VASP 6.6.1, with our DFT code for the band gap and the permittivities, and pydefect 0.10.1 for the correction", "known_error": "Twelve levels of V to Ni in five semiconductors, none an oxide or halide, lay 0.2 eV too near the valence band on average and up to 0.75; those tests had no host whose gap r²SCAN closes."}, "notes": ["Charges from +4 to −2 were calculated, in a supercell of 48 atoms whose images lie 10.5 Å apart. There, at one mean-value k-point, away from Γ, VASP relaxed 34 defect structures with PBEsol, and then, with r²SCAN, the best at each charge that the defect held. A relaxation stops, often at its first step in the second functional, once it is predicted to gain under 4 meV more in the first or 8 meV in the second, and that gain is counted. One that runs out of steps may have up to 50 meV left. The size correction (after Kumagai and Oba) uses a static permittivity of 16.1 to 19.3 by axis, from our DFT code's perturbation theory with r²SCAN. That functional gives this crystal next to no gap, so the permittivity is a rough one, from a coarse k-mesh that avoids the points of high symmetry, and with the response to a field in HSE06.", "Where Co has a partly filled d or f shell, its levels are less sure, since its structures and spins are r²SCAN's, and a hybrid too can misplace such a shell.", "Only the nearest neighbours are listed, so longer bonds may be left out."], "caution": "Some of these results are doubtful; see the notes after them.", "values": {"host_band_gap_eV": 0.41, "stable_charges": [0], "transition_levels": []}, "structure": {"cell": {"a": 4.01, "c": 7.895}, "sites": [["Ca", "2a", 0, 0, 0], ["Cu", "2c", "1/3", "2/3", 0.25], ["P", "2d", "1/3", "2/3", 0.75]], "relaxed_in": "r²SCAN", "starting_structure": "a calculated one from the Materials Project"}, "ground_state": {"method": "r²SCAN", "program": "our DFT code", "energy_above_hull_meV_per_atom": 0, "magnetic_order": "none"}, "notes_on_the_results": {"notes": ["VASP then ran HSE06 on four of the defect's structures and on the perfect cell, with the atoms held. Those are the states that were stable in r²SCAN or might become so, and the hybrid hasn't tested any other charge. The valence-band top is the perfect cell's highest level, moved by r²SCAN's step from its k-point to the true top, and the gap of 0.4 eV is HSE06's by our DFT code.", "The defect is neutral at every Fermi level, with no level found in the gap. No positive state was found to be stable in the gap. No negative state was found to be stable in the gap (though the crossing (0/−1) lies only 0.19 eV inside the conduction band).", "Counting from the valence-band top, the study from r²SCAN's energies, in the same gap, has (0/−1) not settled.", "At a charge of 0, with two unpaired electrons and 95% of the atoms' spin on one Co, it has 3 P at 2.28 Å, where Cu had 3 P at 2.32 Å.", "In r²SCAN the crystal's bands meet or nearly do, so its step to the valence-band top is rough.", "The remaining notes are on the crystal's structure and ground state.", "The ground state's bands, in r²SCAN, touch or overlap only slightly, and that functional can close a real gap."]}, "run_times": {"this_property": ["Our DFT code, r²SCAN single point (6 atoms, 108 k-points): 5 s on 4 vCPUs (AMD EPYC).", "Our DFT code, HSE06 single point with band energies (6 atoms, 196 k-points, bands at 2 k-points): 32 s on 16 vCPUs (AMD EPYC).", "Our DFT code, r²SCAN single point with band energies (6 atoms, 196 k-points, bands at 4 k-points): 7 s on 4 vCPUs (AMD EPYC).", "Our DFT code, r²SCAN DFPT permittivity and Born charges with their ground state (6 atoms, 108 k-points): 2.4 min on 4 vCPUs (AMD EPYC).", "Our DFT code, HSE06 DFPT permittivity and Born charges with their ground state (6 atoms, 108 k-points): 12 min on 16 vCPUs (AMD EPYC).", "Our DFT code, r²SCAN DFPT Γ-point phonons with their ground state (6 atoms, 108 k-points): 7.9 min on 4 vCPUs (AMD EPYC).", "pydefect, finite-size charge corrections, 34 runs: 2 to 3 s each on 4 vCPUs, summing to 81 s.", "Its runs, timed or not, include those on the perfect crystal, and the semilocal search for the defect's structures."]}}